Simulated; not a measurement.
{"material": "amorphous Ta₂O₅", "defect": "Br in place of O", "method": "These results are calculated by density functional theory, in the hybrid HSE06 unless a key names another functional. The film is modelled by 6 periodic cells, with no surface, which were chosen from 8 for a low energy and a wide gap. First the learned potential PET-MAD-S 1.6 quenched them from the melt at about 70 K/ps, with springs to keep hot anions from pairing. r²SCAN then aged each by keeping whichever of over 100 local disturbances lowered it, and r²SCAN+rVV10 relaxed it to zero stress. Plain r²SCAN then relaxed its atoms once more. Each site is a random O atom of a cell. The film only relaxes about the defect, and isn't melted or annealed with it, so an impurity that was there during growth may be bonded otherwise. Our plane-wave PAW DFT code relaxed each charge at fixed volume and spin, first in r²SCAN (500 eV) from distorted starts and from the neighbouring charges' structures, and then in HSE06 (450 eV) from the best of those, at Γ. Spin–orbit coupling and zero-point motion are left out. Charged cells have Kumagai and Oba's correction, and vertical levels that of Gake et al., both in our own code, with the film's dielectric constants from perturbation theory in r²SCAN, at Γ in one to three of its cells.", "known_error": "In our tests, mostly on vacancies, H and main-group guests in oxides and nitrides, a site's thermodynamic level in HSE06 moved by 0.05 eV in VASP at the same structures (root mean square), by 0.2 in a cell four times as large, and by 0.2 with 60% more starts, which moved a mean of six sites by 0.1. Most hardly moved, and a few by 1 eV or more. Those starts moved HSE06's vertical levels by 0.4 eV, and formation energies in both HSE06 and r²SCAN by 0.2, apart from two sites in Si₃N₄. Where we compared them, HSE06's gaps of such cells lay from about 1.5 eV under measured ones (SiO₂ and AlN) to about 1 over (Nb₂O₅), so whether a level near an edge is in a real film's gap isn't settled.", "check_against_measurements": "In HSE06, eleven vertical levels in amorphous oxides were 0.9 eV from measured absorption, photoemission and detrapping energies (root mean square), which misses our bar of 0.6, though an absorption also has the attraction that these leave out. The error in a change was 1.2 eV, against 2.1 for predicting none. HSE06's thermodynamic levels in two silicate glasses failed against redox potentials in melts: under 80% of pairs were in order, and changes were worse than predicting none. A melt compensates each charge and these cells don't, and the errors follow the defect's charge, by about 1 eV for each unit.", "definitions": "A level is the Fermi level at which two relaxed charges are equal in energy, whatever barrier lies between them. A vertical level keeps the atoms of its first charge, and has no attraction between electron and hole. Each method's edges are its own highest filled and lowest empty levels of the same cell with nothing added. They can be tail states, and they and the film's own traps can lie on the miscoordinated atoms that a fast quench leaves. U is the level at which a charge gains an electron less that at which it loses one. It is given only at sites where every carrier is on or beside the defect, so its mean needn't be the difference of the mean levels. A carrier counts as spread if under about half of it lies in a sphere of 15 atoms' volume. So small a cell can't hold a shallow, hydrogen-like state. A state with no unpaired electron is spin-restricted. Each method has its own state of each charge, which is the lowest that it found, except that one with a spread carrier has to be 0.7 eV lower to count, and one with a carrier trapped elsewhere 0.5 eV. Charges that weren't tried can be lower, as the film itself can trap further carriers. A bond is any contact within 0.45 Å of the covalent radii's sum that no third atom bridges at over 80°. Formation energies have the Fermi level at the method's own valence edge, and exchange atoms with solid Br₂ and O₂ molecules. They leave out what the glass itself gained, where undoing the defect shows a gain. An atom's spin or share is that in its Voronoi cell.", "charges_tried": ["+1", "0", "−1"], "site": "4 of 6", "place_angstrom": [8.26, 4.22, 11.68], "bonds_of_the_O_that_was_there_in_r2scan": "Ta at 1.98, Ta at 2.00, Ta at 2.22 Å", "the_host_cells_atoms_by_number_of_bonds_in_r2scan": {"O": {"2": 60, "3": 15}, "Ta": {"4": 1, "5": 14, "6": 14, "7": 1}}, "structure_before_relaxing_made_from_the_r2scan_host": {"lattice_angstrom": [[11.385, -0.149, 0.019], [-0.15, 11.592, -0.033], [0.018, -0.032, 11.585]], "positions_angstrom": {"O1": [10.08, 2.67, 7.03], "O2": [6.6, 0.81, 3.03], "O3": [1.36, 6.99, 7.25], "O4": [3.78, 0.42, 7.86], "O5": [0.48, 7.33, 9.8], "O6": [0.49, 2.14, 9.58], "O7": [6.89, 9.37, 9.47], "O8": [7.6, 3.61, 7.08], "O9": [2.51, 10.36, 0.51], "O10": [4.69, 9.65, 7.81], "O11": [7.02, 8.35, 1.96], "O12": [11.04, 9.82, 5.12], "O13": [7.84, -1.3, 3.63], "O14": [6.18, 9.3, 5.57], "O15": [6.3, 3.47, 1.63], "O16": [4.39, 12.11, 4.33], "O17": [3.3, 6.65, 11.03], "O18": [7.62, 5.57, 5.23], "O19": [2.9, 8.93, 9.8], "O20": [3.16, 3.26, 3.51], "O21": [10.96, 4.2, 2.57], "O22": [5.86, 11.61, 6.14], "O23": [5.0, 9.76, 3.15], "O24": [5.49, 5.91, 6.39], "O25": [0.71, 3.21, 4.6], "O26": [2.99, 5.38, 8.45], "O27": [10.39, 6.23, 0.28], "O28": [1.05, 8.03, 0.74], "O29": [7.23, 1.32, 10.94], "O30": [9.91, 0.61, 10.91], "O31": [1.83, 5.92, 3.08], "O32": [3.13, 7.97, 2.15], "O33": [2.7, 1.44, 5.53], "O34": [10.83, 11.57, 8.2], "O35": [8.93, 3.02, 9.53], "O36": [5.44, 6.15, 1.56], "O37": [9.92, 4.56, 5.12], "O38": [10.57, 9.06, 7.38], "O39": [4.81, 8.71, 12.05], "O40": [4.74, -0.13, -0.85], "O41": [8.76, 2.34, 4.22], "O42": [1.4, 4.73, 10.34], "O43": [5.26, 4.44, 10.68], "O44": [5.44, 7.28, 4.06], "O45": [7.19, 8.03, 7.38], "O46": [10.53, 6.99, 5.65], "O47": [8.61, 5.39, 2.57], "O48": [8.7, 2.24, 1.59], "O49": [7.46, 10.57, 0.38], "O50": [10.63, 3.26, 0.09], "O51": [1.69, 3.47, 1.33], "O52": [5.51, 6.9, 9.08], "O53": [4.97, 2.94, 6.67], "O54": [10.93, 4.89, 8.23], "O55": [8.29, 5.77, 8.56], "O56": [1.56, 8.15, 4.63], "O57": [6.59, 11.63, 8.61], "O58": [1.82, 9.71, 7.11], "O59": [1.99, 11.42, 9.68], "O60": [3.05, 2.33, 10.8], "O61": [9.18, 7.98, 10.01], "O62": [1.12, 0.97, 0.16], "O63": [9.67, 8.7, 1.1], "O64": [7.14, 6.5, 11.04], "O65": [0.72, 9.73, 2.76], "O66": [3.63, 1.03, 1.75], "O67": [6.24, 3.42, 4.28], "O68": [1.26, 0.86, 3.19], "O69": [10.63, 0.6, 5.22], "O70": [8.32, 10.63, 6.8], "O71": [10.82, 6.96, 3.08], "O72": [11.19, 9.85, 10.6], "O73": [8.25, 7.74, 4.51], "O74": [9.77, 11.05, 2.4], "Ta75": [10.14, 10.75, 6.67], "Ta76": [4.39, 1.2, 6.33], "Ta77": [9.17, 4.08, 8.09], "Ta78": [6.02, 10.81, 4.24], "Ta79": [3.07, 0.58, 0.01], "Ta80": [1.41, 4.15, 3.03], "Ta81": [7.3, 2.46, 2.95], "Ta82": [11.18, 10.98, 3.55], "Ta83": [1.27, 3.03, 11.06], "Ta84": [6.26, 4.25, 5.96], "Ta85": [4.24, 5.78, 9.75], "Ta86": [8.92, 2.14, 11.29], "Ta87": [6.42, 4.98, 0.48], "Ta88": [9.8, 4.78, 1.17], "Ta89": [3.02, 1.44, 3.56], "Ta90": [6.43, 11.18, 10.41], "Ta91": [1.08, 5.91, 8.8], "Ta92": [5.16, 7.96, 2.25], "Ta93": [10.33, 2.7, 5.2], "Ta94": [8.29, 9.75, 1.81], "Ta95": [1.19, 7.81, 2.8], "Ta96": [0.49, 8.29, 6.22], "Ta97": [10.72, 8.1, 11.14], "Ta98": [2.96, 10.22, 8.42], "Ta99": [6.54, 9.98, 7.49], "Ta100": [7.51, 7.32, 9.38], "Ta101": [2.94, 8.55, 11.71], "Ta102": [0.22, 0.26, 10.04], "Ta103": [6.63, 7.31, 5.51], "Ta104": [9.4, 6.22, 4.26], "Br105": [8.26, 4.22, 11.68]}}, "gap_in_hse06_ev": 5.05, "gap_in_r2scan_ev": 3.94, "levels": [{"charges": "+1/0", "above_valence_edge_in_hse06_ev": 3.96, "below_conduction_edge_in_hse06_ev": 1.09, "above_valence_edge_in_r2scan_ev": 3.15, "notes_on_hse06": ["Here the spin changes on the atoms beside the Br, and hardly on the Br itself."]}, {"charges": "0/−1", "above_valence_edge_in_hse06_ev": 4.11, "below_conduction_edge_in_hse06_ev": 0.94, "above_valence_edge_in_r2scan_ev": 3.35, "notes_on_hse06": ["Here the spin changes on the atoms beside the Br, and hardly on the Br itself."]}], "vertical_levels": [{"from_charge": "0", "to_charge": "+1", "above_valence_edge_in_hse06_ev": 2.81, "below_conduction_edge_in_hse06_ev": 2.24}, {"from_charge": "0", "to_charge": "−1", "above_valence_edge_in_hse06_ev": 4.89, "below_conduction_edge_in_hse06_ev": 0.16}, {"from_charge": "−1", "to_charge": "0", "above_valence_edge_in_hse06_ev": 3.28, "below_conduction_edge_in_hse06_ev": 1.77}], "u_by_charge_in_hse06_ev": {"0": 0.15}, "states_in_hse06": [{"charge": "+1", "unpaired_electrons": 0, "lowest_of_the_charges_tried_at_fermi_levels": "below 3.96 eV", "formation_energy_in_r2scan_ev": 0.25, "correction_included_in_hse06_ev": 0.1, "bonds_of_the_added_Br": "Ta at 2.61, Ta at 2.89 Å", "unpaired_electrons_tried_in_either_method": [0], "starts": {"HSE06": 1, "r²SCAN": 10}, "largest_force_ev_per_angstrom": 0.029, "relaxed_positions_of_atoms_that_moved_over_0.15_angstrom": {"O1": [10.42, 2.74, 6.96], "O2": [6.46, 1.0, 3.44], "O3": [1.47, 7.2, 7.43], "O6": [0.67, 2.08, 9.7], "O7": [6.97, 9.52, 9.29], "O8": [8.03, 3.64, 6.99], "O9": [2.59, 10.13, 0.44], "O11": [6.84, 8.2, 1.69], "O13": [7.55, -1.31, 3.37], "O15": [5.72, 3.16, 1.8], "O16": [4.02, 11.74, 4.42], "O17": [2.99, 6.6, 10.37], "O18": [7.84, 5.75, 5.51], "O20": [3.21, 3.15, 2.99], "O21": [11.16, 4.29, 2.45], "O23": [4.87, 9.51, 3.02], "O24": [5.59, 6.08, 6.3], "O25": [0.81, 3.09, 4.36], "O26": [3.18, 5.34, 8.23], "O27": [10.28, 6.17, 0.41], "O29": [7.34, 1.32, 10.82], "O30": [9.96, 0.69, 11.03], "O31": [1.89, 6.01, 3.55], "O32": [3.01, 7.89, 2.09], "O33": [2.89, 1.88, 5.43], "O34": [10.78, 11.59, 8.34], "O35": [9.26, 3.07, 9.5], "O36": [4.58, 5.72, 1.71], "O37": [10.12, 4.55, 5.08], "O39": [4.65, 8.16, 11.84], "O41": [8.91, 2.37, 4.03], "O42": [1.51, 4.48, 10.18], "O43": [4.65, 4.4, 10.9], "O44": [5.61, 7.06, 3.83], "O45": [7.31, 8.17, 7.24], "O46": [10.58, 7.01, 5.82], "O47": [8.73, 5.31, 2.81], "O48": [8.51, 2.77, 1.46], "O51": [2.1, 4.31, 1.19], "O52": [5.79, 4.48, 8.28], "O53": [5.29, 2.79, 6.47], "O54": [11.25, 5.0, 8.29], "O55": [8.54, 5.86, 8.35], "O56": [1.56, 8.31, 4.74], "O57": [6.42, 11.74, 8.5], "O58": [1.74, 9.92, 7.12], "O60": [3.14, 2.38, 11.52], "O61": [9.05, 7.89, 10.16], "O64": [5.98, 6.87, 9.52], "O66": [3.61, 0.67, 1.93], "O67": [6.53, 3.71, 4.44], "O68": [1.17, 0.74, 3.26], "O73": [8.29, 7.8, 4.32], "O74": [9.61, 10.9, 2.48], "Ta77": [9.6, 4.13, 8.04], "Ta78": [5.78, 10.71, 4.12], "Ta79": [3.05, 0.32, 0.16], "Ta80": [1.52, 4.34, 3.03], "Ta81": [7.19, 2.63, 3.09], "Ta82": [11.02, 10.91, 3.61], "Ta84": [6.45, 4.36, 6.34], "Ta85": [4.68, 5.45, 9.35], "Ta87": [4.2, 4.02, 1.12], "Ta88": [9.69, 4.72, 1.32], "Ta89": [2.88, 1.35, 3.58], "Ta91": [1.48, 6.02, 8.96], "Ta92": [5.0, 7.73, 2.13], "Ta93": [10.44, 2.71, 5.1], "Ta94": [8.12, 9.59, 1.69], "Ta95": [1.22, 7.89, 2.92], "Ta96": [0.52, 8.36, 6.35], "Ta97": [10.68, 7.98, 11.22], "Ta99": [6.49, 10.11, 7.39], "Ta100": [7.69, 7.4, 8.97], "Ta101": [2.81, 8.2, 11.48], "Ta102": [0.22, 0.16, 10.16], "Ta103": [6.68, 7.35, 5.32], "Ta104": [9.5, 6.29, 4.4], "Br105": [7.68, 4.82, 11.28]}}, {"charge": "0", "unpaired_electrons": 1, "carriers": "on or beside the defect", "lowest_of_the_charges_tried_at_fermi_levels": "above 3.96 eV and below 4.11 eV", "formation_energy_in_r2scan_ev": 3.4, "bonds_of_the_added_Br": "Ta at 2.61, Ta at 2.88 Å", "atoms_with_most_spin": [{"atom": "Ta86", "spin": 0.33, "from_the_added_atom_angstrom": 2.9, "bonds": "O at 1.91, O at 1.94, O at 1.94, O at 1.96, O at 2.12, Br at 2.88 Å"}, {"atom": "Ta88", "spin": 0.31, "from_the_added_atom_angstrom": 2.6, "bonds": "O at 1.81, O at 1.93, O at 1.94, O at 2.09, O at 2.31, Br at 2.61 Å"}], "unpaired_electrons_tried_in_either_method": [1], "starts": {"HSE06": 1, "r²SCAN": 12}, "largest_force_ev_per_angstrom": 0.01, "relaxed_positions_of_atoms_that_moved_over_0.15_angstrom": {"O1": [10.39, 2.72, 7.0], "O2": [6.44, 0.99, 3.45], "O3": [1.5, 7.2, 7.42], "O4": [3.7, 0.54, 7.79], "O6": [0.72, 2.06, 9.69], "O7": [6.99, 9.54, 9.27], "O8": [8.0, 3.64, 7.02], "O9": [2.6, 10.11, 0.44], "O11": [6.83, 8.19, 1.68], "O13": [7.54, -1.33, 3.36], "O15": [5.69, 3.14, 1.83], "O16": [4.0, 11.71, 4.42], "O17": [2.99, 6.6, 10.36], "O18": [7.82, 5.74, 5.51], "O20": [3.19, 3.13, 2.98], "O21": [11.14, 4.36, 2.46], "O23": [4.86, 9.5, 3.01], "O24": [5.57, 6.09, 6.3], "O25": [0.77, 3.1, 4.38], "O26": [3.17, 5.32, 8.24], "O27": [10.28, 6.12, 0.3], "O29": [7.34, 1.35, 10.8], "O30": [9.96, 0.75, 10.96], "O31": [1.88, 6.0, 3.54], "O32": [3.01, 7.87, 2.08], "O33": [2.89, 1.88, 5.41], "O35": [9.3, 3.25, 9.55], "O36": [4.57, 5.71, 1.72], "O37": [10.07, 4.54, 5.14], "O39": [4.65, 8.14, 11.84], "O41": [8.88, 2.35, 4.08], "O42": [1.45, 4.5, 10.19], "O43": [4.6, 4.39, 10.91], "O44": [5.6, 7.06, 3.84], "O45": [7.3, 8.17, 7.23], "O47": [8.76, 5.29, 2.8], "O48": [8.47, 2.74, 1.52], "O49": [7.44, 10.51, 0.25], "O50": [10.79, 3.16, 0.29], "O51": [2.1, 4.31, 1.19], "O52": [5.77, 4.49, 8.29], "O53": [5.27, 2.79, 6.48], "O54": [11.26, 5.04, 8.23], "O55": [8.53, 5.9, 8.35], "O56": [1.56, 8.31, 4.73], "O57": [6.41, 11.75, 8.48], "O58": [1.71, 9.92, 7.12], "O60": [3.16, 2.36, 11.54], "O61": [9.04, 7.91, 10.16], "O62": [1.15, 0.88, 0.28], "O64": [5.95, 6.9, 9.51], "O66": [3.61, 0.64, 1.93], "O67": [6.51, 3.71, 4.46], "O68": [1.15, 0.75, 3.26], "O73": [8.29, 7.77, 4.32], "O74": [9.61, 10.88, 2.47], "Ta77": [9.59, 4.19, 8.01], "Ta78": [5.77, 10.7, 4.11], "Ta79": [3.05, 0.31, 0.13], "Ta80": [1.48, 4.33, 3.03], "Ta81": [7.18, 2.62, 3.11], "Ta82": [11.02, 10.9, 3.6], "Ta84": [6.43, 4.36, 6.35], "Ta85": [4.66, 5.45, 9.36], "Ta86": [8.95, 2.35, 11.23], "Ta87": [4.19, 4.01, 1.13], "Ta88": [9.68, 4.67, 1.22], "Ta89": [2.88, 1.33, 3.56], "Ta90": [6.46, 11.29, 10.3], "Ta91": [1.48, 6.02, 8.95], "Ta92": [4.99, 7.72, 2.13], "Ta94": [8.12, 9.58, 1.68], "Ta97": [10.68, 7.97, 11.21], "Ta99": [6.48, 10.12, 7.39], "Ta100": [7.67, 7.43, 8.97], "Ta101": [2.81, 8.2, 11.48], "Ta102": [0.17, 0.18, 10.18], "Ta103": [6.68, 7.34, 5.33], "Br105": [7.54, 4.86, 11.36]}}, {"charge": "−1", "unpaired_electrons": 0, "carriers": "on or beside the defect", "lowest_of_the_charges_tried_at_fermi_levels": "above 4.11 eV", "formation_energy_in_r2scan_ev": 6.75, "correction_included_in_hse06_ev": -0.04, "bonds_of_the_added_Br": "Ta at 2.60, Ta at 2.81 Å", "other_minima": [{"uncorrected_energy_over_this_in_hse06_ev": 0.53, "unpaired_electrons": 2, "carriers": "some trapped elsewhere in the film"}], "unpaired_electrons_tried_in_either_method": [0, 2], "starts": {"HSE06": 2, "r²SCAN": 20}, "largest_force_ev_per_angstrom": 0.033, "relaxed_positions_of_atoms_that_moved_over_0.15_angstrom": {"O1": [10.39, 2.75, 7.03], "O2": [6.4, 0.99, 3.48], "O3": [1.5, 7.21, 7.43], "O4": [3.67, 0.55, 7.79], "O6": [0.74, 2.06, 9.71], "O7": [7.01, 9.56, 9.27], "O8": [8.0, 3.66, 7.04], "O9": [2.6, 10.11, 0.46], "O11": [6.82, 8.2, 1.69], "O12": [10.9, 9.78, 5.19], "O13": [7.51, -1.31, 3.36], "O14": [6.06, 9.29, 5.48], "O15": [5.66, 3.14, 1.87], "O16": [3.97, 11.69, 4.45], "O17": [2.99, 6.6, 10.39], "O18": [7.81, 5.75, 5.53], "O20": [3.16, 3.12, 2.96], "O21": [11.12, 4.38, 2.48], "O23": [4.84, 9.5, 3.02], "O24": [5.57, 6.1, 6.31], "O25": [0.75, 3.1, 4.39], "O26": [3.18, 5.33, 8.26], "O27": [10.27, 6.11, 0.22], "O28": [0.96, 7.93, 0.8], "O29": [7.31, 1.4, 10.83], "O30": [9.96, 0.79, 10.98], "O31": [1.86, 6.0, 3.56], "O32": [3.0, 7.87, 2.09], "O33": [2.93, 1.94, 5.4], "O34": [10.76, 11.58, 8.35], "O35": [9.33, 3.33, 9.58], "O36": [4.56, 5.72, 1.74], "O39": [4.63, 8.15, 11.85], "O42": [1.43, 4.52, 10.19], "O43": [4.57, 4.39, 10.92], "O44": [5.58, 7.07, 3.85], "O45": [7.28, 8.18, 7.23], "O46": [10.6, 6.97, 5.78], "O47": [8.74, 5.29, 2.81], "O48": [8.43, 2.7, 1.6], "O50": [10.83, 3.14, 0.34], "O51": [2.09, 4.33, 1.19], "O52": [5.77, 4.51, 8.31], "O53": [5.28, 2.79, 6.53], "O54": [11.26, 5.08, 8.23], "O55": [8.51, 5.93, 8.37], "O56": [1.56, 8.31, 4.75], "O57": [6.4, 11.77, 8.49], "O58": [1.69, 9.93, 7.15], "O60": [3.16, 2.36, 11.57], "O61": [9.03, 7.93, 10.17], "O62": [1.15, 0.88, 0.3], "O63": [9.59, 8.59, 1.17], "O64": [5.95, 6.92, 9.54], "O66": [3.61, 0.62, 1.94], "O67": [6.49, 3.73, 4.48], "O68": [1.15, 0.75, 3.29], "O72": [11.11, 9.81, 10.73], "O73": [8.27, 7.78, 4.32], "O74": [9.6, 10.87, 2.5], "Ta77": [9.59, 4.24, 8.03], "Ta78": [5.75, 10.7, 4.13], "Ta79": [3.04, 0.31, 0.13], "Ta80": [1.44, 4.34, 3.03], "Ta81": [7.16, 2.62, 3.14], "Ta82": [11.01, 10.89, 3.63], "Ta84": [6.43, 4.37, 6.37], "Ta85": [4.66, 5.47, 9.39], "Ta86": [8.95, 2.46, 11.28], "Ta87": [4.17, 4.01, 1.16], "Ta88": [9.67, 4.66, 1.17], "Ta89": [2.88, 1.33, 3.56], "Ta90": [6.48, 11.36, 10.33], "Ta91": [1.48, 6.04, 8.97], "Ta92": [4.98, 7.72, 2.14], "Ta94": [8.11, 9.58, 1.69], "Ta95": [1.19, 7.87, 2.94], "Ta97": [10.67, 7.96, 11.22], "Ta99": [6.47, 10.14, 7.41], "Ta100": [7.65, 7.48, 8.99], "Ta101": [2.79, 8.21, 11.5], "Ta102": [0.12, 0.2, 10.22], "Ta103": [6.67, 7.36, 5.34], "Br105": [7.47, 4.84, 11.42]}}]}